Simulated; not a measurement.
{"step": "WCl6* + SiCl3* → WCl5* + SiCl4*", "face": "tetragonal WSi₂(112)", "about": "Part of a network of reactions for the thermal atomic layer deposition of WSi2 on itself. The slab was cut from the crystal at rev-vdW-DF2's lattice (a = 3.226, c = 7.858 Å), and is 8.4 Å thick, with its lowest 57% of atoms held and Si outermost. In rev-vdW-DF2 it had the lowest surface energy of 19 endings of 9 low-index faces that aren't polar, each in its smallest cell, at chemical potentials midway between those of the film's equilibria with its two neighbouring solids. In rev-vdW-DF2's tests of this slab with Cl, CO and an adatom, a finer k-mesh than the energies' moved an energy of adsorption by up to 0.005 eV (0.3%), a wider cell (where the site was the same) by 0.04 eV (2.4%), and more held layers by 0.09 eV (5.5%), where the percentages are of those energies' mean size. Its outer atoms shift off their symmetric places, in patterns that lie within 0.02 eV a cell of one another. The film is taken to be this form of the crystal, though it may grow in another, or be amorphous.", "method": "Plane-wave PAW DFT in our DFT code. rev-vdW-DF2 made the structures and vibrations, from starts that learned potentials proposed, and r²SCAN+rVV10, optB88-vdW and RPBE are single points on those structures. optB88-vdW is close kin to rev-vdW-DF2, so their agreement shows little, and RPBE has no dispersion, so it binds large fragments too weakly. A star marks what is adsorbed. Each fragment is alone in its cell on a clean face, where a film that grows is crowded and rough. Energies are electronic, with no zero-point energy unless they say so. The slab is W32Si80, with its lowest 64 atoms held, in a cell of 1.66 nm² by 27.5 Å, with a dipole correction. Its k-mesh is 2×2 shifted for structures and 3×3 shifted for energies, which are extrapolated from a Gaussian smearing of 0.2 eV. Each energy had a search for lower electronic states. rev-vdW-DF2's also tested for a magnet, and the other methods have spin only where it found one. Wavenumbers are with the slab held still, so by the reduced mass the stretch of a bond to one of its atoms is too low, by up to about half where that atom is much the lighter. Reactants and products are each at their lowest found, and apart, from runs that aren't among those timed here. For a metal complex that any cycle doses, a whole silane, H2, O2, O3 and N2O, that is only among the forms in which it lands from the gas. Atoms count as bonded within 1.22 times the sum of their covalent radii plus 0.1 Å, and hollows of different stacking aren't told apart.", "search": "The learned potential PET-MAD began 36 scans and 80 guesses with the bonds half made, and refined the lowest, which it also tried at 24 other places. Another learned potential climbed from 32 copies of the lowest tops. DFT tried 3 of the lowest paths, and a lower one may exist. Moves between sites and conformers are taken to be faster than the step. One calculator jumped between all these structures, which is the likely cause of any warning on its trajectory's energy.", "known_errors": ["Against 15 barriers of small molecules on Ru, Rh, Ir and NiAl, derived from measurements (three are those of functionals that match molecular beams, one of them RPBE), the mean absolute error was 0.41 eV (46% of the mean size) in rev-vdW-DF2, 0.50 (55%) in r²SCAN+rVV10, 0.35 (39%) in optB88-vdW and 0.16 (18%) in RPBE. On average rev-vdW-DF2 put the 7 from the gas 0.56 eV (77%) too low, the 5 splittings on the surface 0.29 eV (31%) too low and the 3 recombinations 0.28 eV (22%) too high. In rev-vdW-DF2, 29 differences between them of over 0.2 eV (0.87 on average) were 58% off, and 86% had the right sign. So rev-vdW-DF2 missed our pass mark (0.2 eV and 25%, with differences under 50% off and 85% right in sign). RPBE met it. Trends between faces are barely tested. No measured case had a halogen, a precursor or a large ligand, or was on Mo or a silicide.", "In all 26 whole reactions that were checked against tabulated enthalpies (of metal halides, carbonyls and RuO₄), all four methods put the way from the gaseous precursor to the film too far uphill, by a mean 1.6 to 1.9 eV a molecule (47% to 57% of the mean size). Their spread doesn't show this error, and how it's shared among the steps is unknown.", "A random 162 steps were searched again on PET-MAD alone, about three times as hard and from another seed. In rev-vdW-DF2 its top was over 0.1 eV lower (about 14% of a typical barrier) in 24, and that much higher in 11. Only 10 of the lower ones were converged saddles that lead to the products, and those were at most 0.5 eV lower.", "As a test of the program alone, VASP made r²SCAN+rVV10 single points on the same structures for 1099 steps of smaller fragments without spin. Its barriers differed from our DFT code's by a mean 0.004 eV (0.6% of their mean size), and by at most 0.03."], "outcome": "The top is a saddle that was converged on DFT's forces, with a negative curvature along its mode. DFT relaxations from its two sides gave the structures before and after it. Those could stop at 0.05 eV/Å, so either may be a shelf and no true minimum. It's the highest point of a path of several stages, not all of which DFT followed.", "reaction_energy_eV": {"rev-vdW-DF2": -0.08, "r²SCAN+rVV10": 0.0, "optB88-vdW": 0.06, "RPBE": 0.33, "range": "0.41 eV, 349% of their mean size (0.14 eV without RPBE)", "signs": "differ"}, "in_rev-vdW-DF2": {"apart": {"WCl6*": "Cl to 1 Si (×2)", "SiCl3*": "Si to 1 Si", "WCl5*": "W to 2 Si and 1 W; Cl to 1 Si (×4)", "SiCl4*": "no bond to the slab"}, "along_the_path": {"before": {"eV_against_the_top_on_the_structures_mesh": -1.18, "parting_W1–Cl2_Å": 2.32, "forming_Cl2–Si9_Å": 4.91, "bonded": "W to 1 Si; Cl to 1 Si (×2); Si to 1 Si"}, "top": {"eV_against_the_top_on_the_structures_mesh": 0.0, "parting_W1–Cl2_Å": 2.41, "forming_Cl2–Si9_Å": 2.81, "bonded": "W to 1 Si; Cl to 1 Si (×3); Si to 1 Si"}, "after": {"eV_against_the_top_on_the_structures_mesh": -2.39, "parting_W1–Cl2_Å": 4.35, "forming_Cl2–Si9_Å": 2.05, "bonded": "W to 1 Si; Cl to 1 Si (×2); Si to 1 Si"}}, "at_the_top": {"bonds_to_the_slab_Å": {"W1–Si(s)": [2.75], "Cl3–Si(s)": [2.37], "Cl7–Si(s)": [2.49], "Si9–Si(s)": [2.5], "Cl11–Si(s)": [2.31]}, "own_bonds_Å": {"W1–Cl2": 2.41, "W1–Cl3": 2.51, "W1–Cl4": 2.3, "W1–Cl5": 2.3, "W1–Cl6": 2.36, "W1–Cl7": 2.5, "Cl8–Si9": 2.07, "Si9–Cl10": 2.07, "Si9–Cl11": 2.57}, "bader_charge_e": -1.6, "bader_charges_e": {"W1": 1.88, "Cl2": -0.48, "Cl3": -0.6, "Cl4": -0.43, "Cl5": -0.47, "Cl6": -0.53, "Cl7": -0.56, "Cl8": -0.7, "Si9": 1.67, "Cl10": -0.7, "Cl11": -0.67}, "work_function_eV": {"clean": 4.64, "with_it": 5.46}, "moment_of_the_cell_μB": 0.58, "largest_move_of_a_slab_atom_Å": 0.43, "wavenumbers_cm-1": "160i 26 31 35 49 60 70 72 77 89 94 106 111 118 127 139 149 162 175 181 184 202 210 222 237 243 254 287 306 338 354 484 540"}}, "notes": ["WCl6* is taken as it lands from the gas, with no full bond from its W to the slab. A form with one may be much lower, and may be the one in which it lands on another face.", "SiCl4* is taken as it lands from the gas, with no full bond from its Si to the slab. A form with one may be much lower, and may be the one in which it lands on another face.", "Whatever has over nine atoms other than H is in a wider cell than the rest. Each energy is taken against its own cell's clean slab.", "Past the top further bonds part, to give WCl5* + SiCl3* + Cl*, so the path doesn't end at the equation's products, and any backward rate follows only from detailed balance."], "run_times": ["a search for a fragment's poses with the learned potential PET-MAD (119 atoms): 1,101 s on 16 vCPUs (AMD EPYC).", "a search for a step's saddles with the learned potential PET-MAD (123 atoms): 6,896 s on 16 vCPUs (Intel Xeon).", "rev-vdW-DF2 search for a saddle and its ends in our DFT code, with the learned potential PET-MAD choosing the steps (123 atoms): 9,136 s on 16 vCPUs (AMD EPYC).", "rev-vdW-DF2 relaxation of a slab in our DFT code (112 atoms): 51 s on 16 vCPUs (AMD EPYC).", "rev-vdW-DF2 single point on a slab in our DFT code, with a search for lower electronic states, 2 runs (112 atoms): 35 to 368 s each on 16 vCPUs (AMD EPYC).", "r²SCAN+rVV10 single point on a slab in our DFT code, with a search for lower electronic states (112 atoms): 165 s on 16 vCPUs (AMD EPYC).", "optB88-vdW single point on a slab in our DFT code, with a search for lower electronic states (112 atoms): 110 s on 16 vCPUs (AMD EPYC).", "RPBE single point on a slab in our DFT code, with a search for lower electronic states (112 atoms): 62 s on 16 vCPUs (AMD EPYC).", "searches for saddles and their ends with a learned potential, and not DFT (123 atoms): 42 s on one shared H100.", "rev-vdW-DF2 single point on a slab in our DFT code, with a search for lower electronic states (123 atoms): 251 s on 32 vCPUs (AMD EPYC).", "r²SCAN+rVV10 single point on a slab in our DFT code, with a search for lower electronic states (123 atoms): 517 s on 32 vCPUs (AMD EPYC).", "optB88-vdW single point on a slab in our DFT code, with a search for lower electronic states (123 atoms): 218 s on 32 vCPUs (AMD EPYC).", "RPBE single point on a slab in our DFT code, with a search for lower electronic states (123 atoms): 197 s on 32 vCPUs (AMD EPYC).", "rev-vdW-DF2 force constants of an adsorbate by finite differences in our DFT code, 2 runs (123 atoms): 1,558 to 1,798 s each on 16 vCPUs (AMD EPYC)."]}